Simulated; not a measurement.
{"formula": "LaCuAsP", "space_group": "I4/mmm", "property": "Bader charges", "method": {"name": "r²SCAN, with Bader's analysis of the density", "program": "our DFT code", "known_error": "In our tests on over 100 crystals, our DFT code's and VASP's mean charges of an element differed by 0.01 e in the median, and by about 0.3 e at most, in perchlorates, where our DFT code's match a calculation with all the electrons."}, "notes": ["A Bader charge is not an oxidation state: in a salt it's usually smaller, and in an alloy it also counts how the atoms share the space.", "Our own script averages the atoms' charges, and gives any maximum of the density on a bond between two like atoms of a non-metal or metalloid to those atoms.", "Electrons between the atoms, as in an electride, count as an atom's unless the density has a maximum there."], "structure": {"cell": {"a": 3.925, "c": 20.58}, "sites": [["La", "4e", 0, 0, 0.1216], ["Cu", "4d", 0, 0.5, 0.25], ["As", "4c", 0, 0.5, 0], ["P", "4e", 0, 0, 0.3173]], "relaxed_in": "r²SCAN", "starting_structure": "a calculated one, made by putting other elements into a structure from the Materials Project or the Crystallography Open Database and relaxing it with the learned potential PET-OMat"}, "values": {"mean_charges_e": {"La": 1.61, "Cu": 0.19, "As": -0.61, "P": -1.2}, "mean_basin_volumes_Å3": {"La": 21.0, "Cu": 12.2, "As": 24.1, "P": 22.0}}, "ground_state": {"method": "r²SCAN", "program": "our DFT code", "energy_above_hull_meV_per_atom": 0, "magnetic_order": "none"}, "run_times": {"this_property": ["Our DFT code, r²SCAN single point with Bader charges (8 atoms, 675 k-points): 28 s on 4 vCPUs (AMD EPYC)."]}}